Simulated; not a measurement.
{"material": "amorphous SiO₂/largely crystalline HfO₂ with an oxide layer of 75% Sn and 25% Ca", "family": "dipole layers between amorphous silica and largely crystalline hafnia", "design": {"dopant": "Ca", "codopant": "Sn", "share": 75}, "added_cations_1e14_per_cm2": {"Ca": 1.81, "Sn": 5.44}, "method": "Learned potentials made this structure. NEP89 quenched the two films, and PET-MAD relaxed them, and then, with every mass set to 25 u, melted the middle of the stack at 5000 K, held it at 3200 K for 4.5 ps, cooled it to 1400 K in 9 ps and then to 100 K, and relaxed it. r²SCAN at 500 eV (PAW, Γ point, dipole correction) then relaxed it for up to 12 steps, towards 0.12 eV/Å. Atoms tagged 0 stayed where the potentials put them, and those tagged 2 moved as one body. The undoped stacks' and crystalline oxides' values were calculated beforehand in the DFT code, with the same PAW files. A threshold shift is the vacuum step of a blank, which is the same stack with a layer of HfO₂, less this stack's.", "check_against_measurements": "This method missed its check: for six elements, differences between mean shifts were 0.32 V off, where 0.25 was allowed and predicting no change gives 0.44. That supports a large change's direction, and not its size. The other quantities are unchecked. No measured shift was compared for Ca. No measured shift was compared for Sn.", "limits": "There is no silicon channel, gate metal or fixed charge, and the layer was put at the interface by hand. The potentials have no explicit long-range electrostatics. PET-MAD's energies favour large dipoles more than r²SCAN's do, so it probably exaggerates differences between layers. The slab's free faces can set its gap. The melt's height is fixed by an assumed volume for each oxide, which the added thickness mostly repeats.", "note": "This is one small glass. Its step scatters from glass to glass by 0.6 to 1.2 V, depending on the layer, so only the mean of many is a prediction. A state's shares are as the DFT code divides it among the atoms, and another division would give other shares.", "zero_of_the_shifts": "The blank only adds HfO₂ to HfO₂, which should shift nothing, yet its vacuum step lies 0.26 ± 0.05 V from that of the stack with no layer, for an unknown cause. So the zero of these shifts is unsure by about that much, and those from the blank were mostly more negative than the measured ones. This layer's mean shift is negative from the blank and positive from the stack with no layer, so the calculation doesn't show which way it moves a threshold.", "threshold_shift_of_all_cells_V": {"mean": -0.205, "standard_error": 0.081, "cells": 120, "mean_from_the_stack_with_no_layer": 0.043}, "r2SCAN": {"vacuum_step_hafnia_less_silica_eV": -1.128, "slab_gap_eV": 3.168, "highest_filled_state_shares": {"O": 0.95, "Si": 0.01, "Hf": 0.03, "Sn": 0.01, "Ca": 0.0}, "lowest_empty_state_shares": {"O": 0.59, "Si": 0.05, "Hf": 0.05, "Sn": 0.3, "Ca": 0.01}, "threshold_shift_V": -0.574, "largest_force_left_eV_per_angstrom": 0.1, "dopants": {"Ca": {"effective_coordination_number": 4.55, "oxygen_bond_angstrom": 2.337, "share_of_its_oxygens_on_Si": 0.3, "share_of_its_oxygens_on_Hf": 0.8}, "Sn": {"effective_coordination_number": 4.85, "oxygen_bond_angstrom": 2.019, "share_of_its_oxygens_on_Si": 0.52, "share_of_its_oxygens_on_Hf": 0.52}}, "Si_O_Si_bridges": 39, "oxygens_on_one_Si": 18, "O_O_bonds": 0}, "structure_from_the_learned_potentials": {"cell_angstrom": [10.5, 10.5, 29.0], "elements": "O O O O O Si Si Si Si O Si Si O O O O O O O O Si Si O O Si Si O O O O Si O O Si Si O O Si O O Si Si Si Si O Si O O O O O O Si Si O O O Si O O O O O Si O O O O O Si O O Hf O Hf Hf Hf Hf O O O O O O O O O O O Hf O O O O O O O O O O O O O O Hf Hf Hf O O O O O Hf Hf Hf O O O O O Hf Hf Hf Hf Hf Hf O Hf O Hf Hf O O O O O Hf Hf O O Hf O O O O O O O Sn O O Sn Sn O Ca Ca Sn O O O O Sn Sn O O O", "tags": "0110100111100100111001010110001111000011111110111000011100000000001110012211112111212112212221211212122112122121212112121221222211221111212221121111111111111111111111", "positions_angstrom": [[1.5, 6.109, 8.54], [2.317, 1.538, 12.438], [3.926, 3.005, 11.024], [9.453, 1.032, 5.213], [0.489, 9.477, 12.43], [4.208, 8.184, 6.218], [9.647, 2.476, 6.008], [6.986, 1.24, 12.939], [1.012, 8.159, 11.682], [3.577, 9.318, 10.145], [7.329, 3.869, 9.432], [3.072, 6.487, 8.407], [7.533, 4.379, 7.91], [8.265, 7.188, 11.936], [8.498, 3.562, 5.595], [2.8, 2.696, 7.532], [2.129, 1.688, 9.783], [10.139, 2.046, 11.887], [5.299, 8.148, 11.648], [9.347, 2.106, 7.571], [7.524, 4.675, 6.323], [8.572, 5.831, 11.009], [7.769, 8.031, 7.652], [8.3, 8.346, 14.297], [6.704, 9.218, 7.682], [0.162, 6.931, 8.935], [6.441, 10.325, 13.529], [3.265, 4.152, 5.448], [8.193, 6.123, 5.939], [9.105, 8.671, 5.412], [2.387, 2.551, 11.176], [6.656, 10.09, 20.127], [9.412, 0.531, 9.673], [5.332, 2.286, 10.964], [9.963, 10.041, 5.725], [0.976, 9.902, 5.205], [5.645, 8.907, 6.497], [2.952, 1.328, 8.397], [5.344, 0.646, 10.943], [1.659, 4.0, 11.447], [4.887, 5.934, 14.289], [3.882, 7.928, 10.943], [9.031, 1.61, 10.805], [9.292, 3.682, 17.933], [9.528, 6.101, 9.721], [2.338, 2.895, 5.976], [7.229, 5.19, 10.381], [3.71, 6.695, 9.901], [6.028, 2.95, 9.654], [3.351, 7.867, 7.572], [0.69, 3.065, 5.844], [9.98, 10.101, 7.347], [4.397, 5.188, 6.086], [4.876, 10.177, 9.754], [5.979, 9.186, 9.13], [4.366, 6.882, 15.586], [5.934, 4.643, 5.883], [2.359, 10.478, 5.82], [3.961, 5.355, 7.655], [3.424, 9.337, 5.398], [2.252, 0.192, 7.452], [2.692, 1.472, 5.226], [4.458, 0.77, 8.661], [8.807, 7.499, 6.545], [10.143, 7.243, 7.408], [4.354, 6.725, 5.471], [0.615, 8.044, 10.097], [6.058, 2.47, 12.393], [8.532, 2.95, 10.032], [9.003, 0.622, 8.128], [7.481, 0.161, 7.699], [9.278, 4.857, 12.083], [3.978, 4.911, 23.366], [5.128, 3.16, 23.791], [7.969, 8.482, 19.629], [9.499, 3.227, 13.454], [1.586, 4.443, 15.985], [0.15, 9.83, 18.329], [10.378, 3.17, 23.795], [1.706, 8.585, 17.92], [2.108, 5.986, 14.841], [1.736, 3.181, 20.104], [2.686, 3.168, 23.742], [6.211, 6.697, 13.779], [5.448, 4.911, 21.977], [6.847, 1.038, 17.92], [9.613, 9.92, 16.632], [5.447, 8.413, 21.974], [10.374, 10.169, 23.79], [2.925, 1.155, 16.482], [7.932, 10.167, 23.74], [7.974, 8.417, 21.783], [5.449, 1.414, 21.972], [9.511, 7.955, 18.423], [2.683, 10.165, 23.737], [10.292, 1.653, 14.559], [0.509, 6.812, 12.567], [2.727, 1.42, 21.782], [5.422, 4.536, 14.947], [2.725, 8.418, 21.778], [7.445, 6.58, 16.417], [5.125, 10.164, 23.787], [5.123, 6.662, 23.789], [2.71, 5.36, 17.533], [5.489, 10.039, 18.158], [1.313, 10.17, 22.264], [2.566, 1.351, 19.574], [7.976, 4.916, 21.785], [10.374, 6.666, 23.791], [8.504, 4.807, 18.766], [7.931, 6.67, 23.74], [2.658, 2.881, 15.602], [6.567, 3.164, 22.265], [7.839, 1.335, 19.616], [1.316, 3.17, 22.266], [0.635, 4.185, 14.094], [6.863, 6.799, 20.134], [7.978, 1.419, 21.784], [3.938, 10.24, 19.537], [7.935, 3.167, 23.742], [6.68, 4.899, 19.519], [3.976, 8.413, 23.363], [9.226, 8.416, 23.368], [8.719, 8.04, 16.505], [6.562, 6.663, 22.266], [9.229, 4.916, 23.369], [2.682, 6.668, 23.733], [3.981, 1.413, 23.366], [1.799, 6.688, 20.096], [2.583, 4.943, 19.598], [6.564, 10.165, 22.265], [0.197, 8.418, 21.978], [10.236, 7.113, 15.503], [6.701, 3.02, 20.161], [2.066, 10.317, 15.048], [4.498, 5.357, 19.472], [9.23, 1.419, 23.369], [2.805, 8.502, 19.581], [0.199, 1.422, 21.978], [2.727, 4.913, 21.78], [1.312, 6.667, 22.262], [1.437, 10.07, 20.123], [4.5, 10.452, 16.529], [0.197, 4.918, 21.976], [2.598, 7.864, 11.96], [1.438, 0.885, 17.87], [9.17, 10.22, 19.667], [7.922, 0.814, 11.674], [7.147, 4.746, 15.871], [3.929, 5.637, 13.006], [0.226, 4.175, 17.405], [1.975, 5.286, 12.94], [6.738, 8.404, 12.988], [5.989, 4.79, 17.59], [2.047, 8.061, 15.689], [8.343, 1.128, 16.033], [9.295, 6.619, 13.76], [8.515, 4.877, 14.412], [8.341, 3.329, 16.613], [7.825, 2.08, 14.05], [9.372, 2.267, 18.718], [4.571, 6.209, 17.467], [1.037, 0.565, 13.527], [7.076, 8.796, 17.823], [4.41, 7.981, 18.376], [3.681, 2.083, 18.187]]}, "structure_after_r2SCAN": {"cell_angstrom": [10.5, 10.5, 29.0], "elements": "O O O O O Si Si Si Si O Si Si O O O O O O O O Si Si O O Si Si O O O O Si O O Si Si O O Si O O Si Si Si Si O Si O O O O O O Si Si O O O Si O O O O O Si O O O O O Si O O Hf O Hf Hf Hf Hf O O O O O O O O O O O Hf O O O O O O O O O O O O O O Hf Hf Hf O O O O O Hf Hf Hf O O O O O Hf Hf Hf Hf Hf Hf O Hf O Hf Hf O O O O O Hf Hf O O Hf O O O O O O O Sn O O Sn Sn O Ca Ca Sn O O O O Sn Sn O O O", "tags": "0110100111100100111001010110001111000011111110111000011100000000001110012211112111212112212221211212122112122121212112121221222211221111212221121111111111111111111111", "positions_angstrom": [[1.5, 6.109, 8.54], [2.331, 1.442, 12.43], [3.925, 2.93, 11.0], [9.453, 1.032, 5.213], [0.458, 9.372, 12.423], [4.208, 8.184, 6.218], [9.647, 2.476, 6.008], [6.961, 1.123, 12.931], [1.021, 8.052, 11.708], [3.575, 9.283, 10.134], [7.339, 3.834, 9.424], [3.072, 6.487, 8.407], [7.533, 4.379, 7.91], [8.282, 7.145, 11.894], [8.498, 3.562, 5.595], [2.8, 2.696, 7.532], [2.112, 1.637, 9.774], [10.154, 2.02, 11.84], [5.3, 8.092, 11.641], [9.347, 2.106, 7.571], [7.524, 4.675, 6.323], [8.581, 5.777, 10.987], [7.769, 8.031, 7.652], [8.253, 8.089, 14.34], [6.704, 9.218, 7.682], [0.153, 6.9, 8.934], [6.5, 10.16, 13.479], [3.265, 4.152, 5.448], [8.193, 6.123, 5.939], [9.105, 8.671, 5.412], [2.386, 2.471, 11.173], [6.682, 9.569, 20.106], [9.411, 0.505, 9.665], [5.336, 2.22, 10.991], [9.963, 10.041, 5.725], [0.976, 9.902, 5.205], [5.645, 8.907, 6.497], [2.952, 1.328, 8.397], [5.335, 0.581, 10.95], [1.666, 3.918, 11.44], [4.925, 5.68, 14.262], [3.878, 7.899, 10.943], [9.038, 1.606, 10.773], [9.324, 3.188, 17.874], [9.526, 6.027, 9.69], [2.338, 2.895, 5.976], [7.226, 5.138, 10.391], [3.703, 6.671, 9.9], [6.079, 2.872, 9.698], [3.351, 7.867, 7.572], [0.69, 3.065, 5.844], [9.98, 10.101, 7.347], [4.397, 5.188, 6.086], [4.862, 10.15, 9.738], [5.973, 9.166, 9.121], [4.422, 6.528, 15.626], [5.934, 4.643, 5.883], [2.359, 10.478, 5.82], [3.961, 5.355, 7.655], [3.424, 9.337, 5.398], [2.252, 0.192, 7.452], [2.692, 1.472, 5.226], [4.458, 0.77, 8.661], [8.807, 7.499, 6.545], [10.143, 7.243, 7.408], [4.354, 6.725, 5.471], [0.598, 7.969, 10.127], [5.998, 2.361, 12.457], [8.585, 2.958, 9.994], [9.003, 0.622, 8.128], [7.481, 0.161, 7.699], [9.288, 4.844, 12.121], [4.035, 4.362, 23.35], [5.184, 2.611, 23.775], [7.99, 7.964, 19.614], [9.501, 3.002, 13.493], [1.63, 4.038, 15.993], [0.164, 9.371, 18.324], [10.434, 2.621, 23.779], [1.716, 8.101, 17.904], [2.128, 5.656, 14.922], [1.786, 2.643, 20.09], [2.742, 2.619, 23.726], [6.198, 6.5, 13.716], [5.505, 4.362, 21.961], [6.848, 0.526, 17.89], [9.609, 9.524, 16.651], [5.504, 7.864, 21.959], [10.431, 9.62, 23.774], [2.987, 0.747, 16.498], [7.989, 9.618, 23.725], [8.031, 7.868, 21.767], [5.506, 0.866, 21.956], [9.535, 7.492, 18.385], [2.74, 9.616, 23.722], [10.263, 1.37, 14.517], [0.573, 6.694, 12.601], [2.784, 0.871, 21.767], [5.465, 4.249, 14.835], [2.782, 7.87, 21.762], [7.462, 6.146, 16.425], [5.182, 9.615, 23.772], [5.179, 6.113, 23.774], [2.78, 4.862, 17.527], [5.493, 9.535, 18.154], [1.37, 9.621, 22.249], [2.628, 0.821, 19.574], [8.033, 4.367, 21.77], [10.43, 6.117, 23.775], [8.526, 4.272, 18.745], [7.988, 6.121, 23.725], [2.678, 2.469, 15.59], [6.623, 2.615, 22.249], [7.862, 0.813, 19.579], [1.373, 2.621, 22.251], [0.674, 3.884, 14.088], [6.913, 6.26, 20.106], [8.034, 0.87, 21.768], [3.962, 9.706, 19.54], [7.992, 2.618, 23.726], [6.698, 4.364, 19.496], [4.032, 7.864, 23.348], [9.283, 7.868, 23.353], [8.71, 7.633, 16.496], [6.619, 6.114, 22.25], [9.286, 4.367, 23.354], [2.738, 6.12, 23.718], [4.038, 0.864, 23.35], [1.853, 6.143, 20.07], [2.641, 4.4, 19.59], [6.621, 9.616, 22.249], [0.254, 7.87, 21.963], [10.232, 6.796, 15.432], [6.744, 2.483, 20.141], [2.099, 10.028, 14.995], [4.555, 4.813, 19.457], [9.286, 0.87, 23.354], [2.808, 7.973, 19.564], [0.256, 0.873, 21.963], [2.783, 4.364, 21.765], [1.368, 6.118, 22.246], [1.464, 9.553, 20.108], [4.445, 9.897, 16.537], [0.254, 4.369, 21.961], [2.619, 7.848, 11.978], [1.514, 0.393, 17.855], [9.19, 9.711, 19.671], [7.9, 0.848, 11.632], [7.167, 4.331, 15.824], [3.902, 5.478, 13.01], [0.278, 3.686, 17.399], [1.958, 5.11, 12.993], [6.75, 8.217, 12.971], [6.014, 4.282, 17.537], [2.128, 7.757, 15.678], [8.36, 0.72, 15.97], [9.274, 6.379, 13.71], [8.516, 4.617, 14.387], [8.411, 2.929, 16.513], [7.795, 1.905, 14.083], [9.36, 1.729, 18.586], [4.618, 5.726, 17.454], [1.121, 0.386, 13.527], [7.079, 8.302, 17.82], [4.437, 7.459, 18.408], [3.764, 1.597, 18.211]]}, "run_times": ["melt and quench of 2 cells with the learned potential PET-MAD, 64 runs (166 atoms): 2,030 to 5,473 s each on 4 vCPUs (AMD EPYC, Intel Xeon).", "r²SCAN relaxation, 126 runs (166 atoms): 122 to 878 s each on 16 vCPUs (AMD EPYC, Intel Xeon).", "HSE06 single point, 4 runs (166 atoms): 543 to 712 s each on 16 vCPUs (AMD EPYC, Intel Xeon)."]}